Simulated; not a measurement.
{"formula": "Cs4La3CeTe8", "space_group": "R-3m", "property": "orbital make-up of the electronic states", "method": {"name": "r²SCAN+rVV10, with Löwdin's projections of the states", "program": "our DFT code", "known_error": "In our tests on 61 crystals, our DFT code and VASP agreed within 0.05 eV on a centre and 1 point on a share nine times in ten, but another choice of orbitals often changes a share by 10 to 60% of itself, and typically moves a centre by 0.1 eV, or by 0.3 for an early metal's d and 0.7 for a metal's p."}, "notes": ["Our DFT code projects the states on free atoms' orbitals, made orthogonal by Löwdin's method, and our own script averages over energy, so counts and shares are approximate.", "A shell's centre is the mean energy of the middle 80% of its filled states, over all its element's atoms, and its marks are the means around their 10% and 90% points. Its count includes its share of the bonds, so a formally empty shell has one too.", "Energies are from the valence-band top, and states are counted down to −12 eV, or −17 for Cs 5p, La 5d, Ce 5d, Te 5s and Te 5p. A shell may have gaps between its marks, so its centre is a mean and needn't be a level. Weight in a distant band can pull a mark far out, and the centre too.", "The shares of the highest filled and the lowest empty state are means over any states that are degenerate with them. Those within 0.3 eV can differ, since a flatter band nearby can outweigh that state.", "The rest of the states lies in shells that aren't named, such as most elements' outer s, or in no orbital, as between the atoms. Most metals' empty p shells aren't projected on, so their neighbours' counts and shares take in part of that weight.", "The empty d shell of Cs isn't projected on, so the other atoms' shares take in part of that weight.", "The d shells of La and Ce are wide enough to take in part of the neighbours' states, so their weight in the filled states can be too high.", "The f shell of La is empty in the free atom, so its count is mixed in from other states, and its weight in the filled states depends much on the projection.", "These states are calculated without spin–orbit coupling, which would split Ce 4f, Cs 5p and Te 5p.", "The remaining notes are on the crystal's structure and ground state.", "r²SCAN leaves the 4f electron of trivalent Ce at the Fermi level, which can make an insulator a metal. A partly filled 4f shell has several states in r²SCAN, and a calculation can end in one that is up to 0.1 eV per atom above the lowest.", "r²SCAN+rVV10 can choose the wrong magnetic order, or give one to a crystal that really has none."], "caution": "The crystal's structure or ground state is in some doubt; see the notes after the results.", "values": {"filled_shells": {"Cs 5p": {"electrons_per_atom": 6.0, "centre_eV": -9.02, "lower_mark_eV": -9.4, "upper_mark_eV": -8.8}, "La 5d": {"electrons_per_atom": 1.8, "centre_eV": null, "lower_mark_eV": null, "upper_mark_eV": -1.6}, "La 4f": {"electrons_per_atom": 0.2, "centre_eV": -1.42, "lower_mark_eV": -3.4, "upper_mark_eV": -1.0}, "Ce 5d": {"electrons_per_atom": 1.7, "centre_eV": null, "lower_mark_eV": null, "upper_mark_eV": -1.6}, "Ce 4f": {"electrons_per_atom": 1.2, "centre_eV": -0.15, "lower_mark_eV": -1.3, "upper_mark_eV": 0.0}, "Te 5s": {"electrons_per_atom": 1.7, "centre_eV": -10.46, "lower_mark_eV": -10.7, "upper_mark_eV": -9.6}, "Te 5p": {"electrons_per_atom": 4.8, "centre_eV": -1.92, "lower_mark_eV": -2.8, "upper_mark_eV": -1.2}}, "shares_within_0.3_eV_of_the_valence_band_top_percent": {"Ce 4f": 100}, "shares_within_0.3_eV_of_the_conduction_band_bottom_percent": {"Ce 4f": 77, "La 5d": 11, "Te 5p": 3, "Ce 5d": 3, "La 4f": 1, "the rest": 5}, "shares_of_the_highest_filled_state_percent": {"Ce 4f": 100}, "shares_of_the_lowest_empty_state_percent": {"Ce 4f": 92, "La 5d": 6, "Te 5p": 1, "the rest": 1}, "other_spins_edge_below_the_valence_band_top_eV": 0.78, "other_spins_edge_above_the_conduction_band_bottom_eV": 0.08, "top_and_bottom_have_opposite_spins": false}, "structure": {"cell": {"a": 9.439, "c": 26.554}, "sites": [["Cs", "3a", 0, 0, 0], ["Cs", "9e", 0.5, 0, 0], ["La", "9d", 0.5, 0, 0.5], ["Ce", "3b", 0, 0, 0.5], ["Te", "6c", 0, 0, 0.233], ["Te", "18h", 0.1656, 0.8344, 0.566]], "relaxed_in": "r²SCAN+rVV10", "starting_structure": "a calculated one from the Alexandria database"}, "ground_state": {"method": "r²SCAN+rVV10", "program": "our DFT code", "energy_above_hull_meV_per_atom": 0, "magnetic_order": "ferromagnetic", "kind_of_order_is_decided_in_this_method": false}, "notes_on_the_results": {"notes": ["Part of La 5d lies far down, among the s bands, which pull its lower mark down to −8.8 eV, and can pull its centre too, which comes out at −2.67 eV, so neither is given as a value.", "Part of Ce 5d lies far down, among the s bands, which pull its lower mark down to −8.8 eV, and can pull its centre too, which comes out at −2.67 eV, so neither is given as a value.", "The highest energy at which Cs 5p holds most of the states is −8.65 eV, and the next band begins 5.35 eV above that.", "The remaining notes are on the crystal's structure and ground state.", "The magnetic order is undecided, since the lowest states are too close to rank with confidence. The spins lie 9.4 Å or more apart and hardly couple, so they would be paramagnetic at all but the lowest temperatures.", "Beside the open 4f shell of trivalent Ce, the gap in r²SCAN+rVV10 usually opens at the 4f levels, and one of this size was typically a third of HSE06's in our tests."]}, "run_times": {"this_property": ["Our DFT code, r²SCAN+rVV10 single point with density of states (16 atoms, 4×4×4 k-mesh, 7×7×7 k-mesh for the density of states, spin-polarised): 70 s on 16 vCPUs (AMD EPYC)."]}}